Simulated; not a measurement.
{"formula": "BaZnOS", "space_group": "Cmcm", "property": "Bader charges", "method": {"name": "r²SCAN, with Bader's analysis of the density", "program": "our DFT code", "known_error": "In our tests on over 100 crystals, our DFT code's and VASP's mean charges of an element differed by 0.01 e in the median, and by about 0.3 e at most, in perchlorates, where our DFT code's match a calculation with all the electrons."}, "notes": ["A Bader charge is not an oxidation state: in a salt it's usually smaller, and in an alloy it also counts how the atoms share the space.", "Our own script averages the atoms' charges, and gives any maximum of the density on a bond between two like atoms of a non-metal or metalloid to those atoms.", "The remaining notes are on the crystal's structure and ground state.", "The gap in r²SCAN is typically 20 to 30% too narrow, by our tests."], "structure": {"cell": {"a": 3.955, "b": 12.904, "c": 6.125}, "sites": [["Ba", "4c", 0, 0.3926, 0.25], ["Zn", "4c", 0, 0.0971, 0.25], ["O", "4a", 0, 0, 0], ["S", "4c", 0, 0.6918, 0.25]], "relaxed_in": "r²SCAN", "starting_structure": "a measured one from the Crystallography Open Database"}, "values": {"mean_charges_e": {"Ba": 1.52, "Zn": 1.06, "O": -1.39, "S": -1.2}, "mean_basin_volumes_Å3": {"Ba": 24.1, "Zn": 11.5, "O": 14.5, "S": 28.0}}, "ground_state": {"method": "r²SCAN", "program": "our DFT code", "energy_above_hull_meV_per_atom": 0, "magnetic_order": "none"}, "run_times": {"this_property": ["Our DFT code, r²SCAN single point with Bader charges (8 atoms, 240 k-points): 6 s on 4 vCPUs (AMD EPYC)."]}}